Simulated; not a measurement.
{"material": "Hf0.75Zr0.25O2 with uncompensated vacancies on 1.56% of the O sites, stress-free", "series": ["Hf0.75Zr0.25O2 with n uncompensated anion vacancies, in a cell of 32 formula units, stress-free: the number n changes", "Fluorite oxides with 1 uncompensated anion vacancy, in a cell of 32 formula units, stress-free: the host changes"], "method": "Plane-wave PAW DFT in our DFT code, with static nuclei, in a neutral periodic cell of 32 formula units, Hf24Zr8O63. Structures were searched with the learned potential PET-MAD, which also proposed the steps, and relaxed on r²SCAN+rVV10's forces at the k-point (¼, ¼, ¼). Values in r²SCAN, PBEsol and LDA are each relaxed again in that functional, on its own lattice, and HSE06's are single points on the r²SCAN+rVV10 structures. Energies, gaps and charges are taken on four k-points that include Γ, after a search for lower electronic states, which also tries spin in the main method, and in the others if the gap is narrow. A gap is between the last filled and the first empty level there, a defect's included. The smooth cutoff is centred at 570 eV, or 510 eV in HSE06. The cell's edges are free and its angles held, but for the monoclinic phase's own. The polar phase's long axis is a, its polar and spacer layers alternate along b, and its polar axis is c. Space groups are those of the pure oxides. Each phase was tested for a plateau by relaxing its atoms further, towards 0.001 eV/Å, and then its cell if they moved, and any fall of over 0.5 meV per formula unit was kept. The cations are in one fixed quasi-random arrangement. Coordinations are Hoppe's effective ones, with their weighted bond lengths. Uncompensated vacancies were put in one at a time, and r²SCAN+rVV10 tried each on every distinct site of each stress-free phase. The search for the tetragonal phase leans against forms in which Hf and Zr lose their eighth bond, and of two searches for a sevenfold phase, one that keeps it whole is preferred to one that half collapses. Two cells' levels are lined up by the mean electrostatic potential at their O atoms. There is no vibrational, surface or interface energy.", "known_errors": ["The checks against measurements give mean differences, for r²SCAN+rVV10 unless another method is named. Our marks were set beforehand. A value's is in brackets, and changes between compositions or stresses have to be within 50% of their size, with 80% going the right way.", "The polar phase's lattice constants, against measured ones of HfO2 with Ce, Y or Zr and of ZrO2: 0.6% off on 16 values (mark 1%). This met our marks.", "The HSE06 gap, against a film of Hf0.5Zr0.5O2: 6% too high on 1 value (mark 10%). This met our marks.", "The tetragonal phase's energy over the monoclinic's at 0 K, against the heats of that change in hot HfO2 and ZrO2: 28% too high on 2 values (mark 30%); the change is 98% off. This missed our marks.", "Whether the dopants with which one lab found a high remanent polarisation (Y, La, Sr, Ba, Nd, Sm and Er) favour polar over monoclinic HfO2, at 6.25%, more than those with a low one (Al, Ga, In, Mg, Co and Ni): 42 of 42 pairs go the right way. This met our marks. The order within either group wasn't tested.", "Which way HfO2's phases move with more Y, Sr, Ba, Mg or Ce, against experiment: 5 of 6 go the right way. This met our marks. The wrong one is Mg's.", "Other dopants weren't checked, nor the effects of vacancies or strain.", "VASP's r²SCAN+rVV10 differs by 6% on 23 energies (of 36 meV per formula unit on average).", "In undoped crystals, on 33 energies (of 47 meV per formula unit on average), the differences from the RPA are 6% for r²SCAN+rVV10, 33% for r²SCAN, 13% for PBEsol, 35% for LDA and 50% for HSE06.", "A doped cell's stress-free phases are searched twice, the second time harder. So a lower form may remain.", "Another quasi-random arrangement of the dopants changed 84 energies between phases by 24% on average, and 28 meV per formula unit at most."], "energy_over_the_polar_phase_meV_per_formula_unit": {"monoclinic (P2₁/c)": {"r²SCAN+rVV10": -34.9, "r²SCAN": -51.9, "PBEsol": -52.1, "LDA": -40.3, "HSE06": -61.1, "methods_agree_on_the_sign": "yes"}, "antipolar orthorhombic (Pbca)": {"r²SCAN+rVV10": -18.4, "r²SCAN": -14.6, "PBEsol": -16.1, "LDA": -18.0, "HSE06": -12.6, "methods_agree_on_the_sign": "yes"}, "tetragonal (P4₂/nmc)": {"r²SCAN+rVV10": 64.2, "r²SCAN": 66.3, "PBEsol": 60.7, "LDA": 51.3, "HSE06": 62.4, "methods_agree_on_the_sign": "yes"}, "non-polar orthorhombic (Pbcn)": {"r²SCAN+rVV10": 94.1, "r²SCAN": 53.1, "PBEsol": 92.8, "HSE06": 31.1, "methods_agree_on_the_sign": "yes among these, but there is no value in LDA"}}, "lowest_of_these": {"r²SCAN+rVV10": "monoclinic", "r²SCAN": "monoclinic", "PBEsol": "monoclinic", "LDA": "monoclinic", "HSE06": "monoclinic"}, "changes": {"from": "Hf0.75Zr0.25O2, stress-free", "the monoclinic (P2₁/c) phase's energy over the polar phase's, in meV per formula unit": {"r²SCAN+rVV10": 6.6, "r²SCAN": 6.8, "PBEsol": 6.5, "LDA": 6.5, "HSE06": 6.4, "methods_agree_on_the_sign": "yes"}, "the antipolar orthorhombic (Pbca) phase's energy over the polar phase's, in meV per formula unit": {"r²SCAN+rVV10": -0.1, "r²SCAN": -0.1, "PBEsol": -0.7, "LDA": -0.7, "HSE06": -0.6, "methods_agree_on_the_sign": "too close to tell"}, "the tetragonal (P4₂/nmc) phase's energy over the polar phase's, in meV per formula unit": {"r²SCAN+rVV10": -3.3, "r²SCAN": -3.1, "PBEsol": -2.1, "LDA": -2.4, "HSE06": -3.2, "methods_agree_on_the_sign": "yes"}, "the non-polar orthorhombic (Pbcn) phase's energy over the polar phase's, in meV per formula unit": {"r²SCAN+rVV10": 16.8, "r²SCAN": 19.5, "PBEsol": 18.6, "HSE06": 23.7, "methods_agree_on_the_sign": "yes among these, but there is no value in LDA"}, "the polar phase's gap, in eV": {"r²SCAN+rVV10": -2.9, "r²SCAN": -2.91, "PBEsol": -2.68, "LDA": -2.72, "HSE06": -3.38, "methods_agree_on_the_sign": "yes"}, "the polar phase's last filled and first empty levels, in eV": {"HSE06": [3.09, -0.29]}}, "phases": {"polar orthorhombic (Pca2₁)": {"search": "The last vacancy had 64 distinct sites, and r²SCAN+rVV10 refined 6.", "r²SCAN+rVV10": {"a_b_c_A": [5.241, 5.029, 5.045], "volume_per_cation_site_A3": 33.24, "by_element": {"Hf": {"coordination": 6.7, "bond_A": 2.131, "bader_charge_e": 2.73}, "Zr": {"coordination": 6.4, "bond_A": 2.144, "bader_charge_e": 2.56}, "O": {"coordination": 3.4, "bond_A": 2.132, "bader_charge_e": -1.36}}, "mean_anion_shifts_from_fluorite_A": {"tetragonal_along_a": 0.358, "polar_along_c": 0.294, "antipolar_along_c": 0.292}, "rms_shift_from_the_pure_phase_A": 0.04}, "r²SCAN": {"a_b_c_A": [5.255, 5.041, 5.061]}, "PBEsol": {"a_b_c_A": [5.235, 5.026, 5.04]}, "LDA": {"a_b_c_A": [5.19, 4.987, 4.996]}, "gap_eV": {"r²SCAN+rVV10": 1.78, "r²SCAN": 1.76, "PBEsol": 1.44, "LDA": 1.42, "HSE06": 2.44}, "lowest_sites_found": [{"what": "anion vacancy", "bonded_sites": ["Hf", "Zr", "Zr", "Zr"]}]}, "monoclinic (P2₁/c)": {"search": "The last vacancy had 64 distinct sites, and r²SCAN+rVV10 refined 6.", "r²SCAN+rVV10": {"a_b_c_A": [5.255, 5.097, 5.199], "angles_deg": [90.0, 90.0, 99.2], "volume_per_cation_site_A3": 34.37, "by_element": {"Hf": {"coordination": 6.7, "bond_A": 2.126, "bader_charge_e": 2.72}, "Zr": {"coordination": 6.4, "bond_A": 2.135, "bader_charge_e": 2.54}, "O": {"coordination": 3.4, "bond_A": 2.129, "bader_charge_e": -1.36}}}, "r²SCAN": {"a_b_c_A": [5.297, 5.123, 5.194], "angles_deg": [90.0, 90.0, 99.4]}, "PBEsol": {"a_b_c_A": [5.269, 5.102, 5.188], "angles_deg": [90.0, 90.0, 99.6]}, "LDA": {"a_b_c_A": [5.21, 5.055, 5.155], "angles_deg": [90.0, 90.0, 99.5]}, "gap_eV": {"r²SCAN+rVV10": 1.79, "r²SCAN": 1.77, "PBEsol": 1.38, "LDA": 1.32, "HSE06": 2.45}, "last_filled_and_first_empty_levels'_shifts_from_the_polar_phase_eV": {"HSE06": [-0.1, -0.09]}, "lowest_sites_found": [{"what": "anion vacancy", "bonded_sites": ["Hf", "Zr", "Zr", "Zr"]}]}, "antipolar orthorhombic (Pbca)": {"search": "The last vacancy had 64 distinct sites, and r²SCAN+rVV10 refined 6.", "r²SCAN+rVV10": {"a_b_c_A": [5.23, 5.002, 5.047], "volume_per_cation_site_A3": 33.01, "by_element": {"Hf": {"coordination": 6.8, "bond_A": 2.134, "bader_charge_e": 2.72}, "Zr": {"coordination": 6.5, "bond_A": 2.143, "bader_charge_e": 2.56}, "O": {"coordination": 3.4, "bond_A": 2.134, "bader_charge_e": -1.36}}}, "r²SCAN": {"a_b_c_A": [5.239, 5.016, 5.063]}, "PBEsol": {"a_b_c_A": [5.225, 4.999, 5.043]}, "LDA": {"a_b_c_A": [5.186, 4.958, 4.999]}, "gap_eV": {"r²SCAN+rVV10": 1.86, "r²SCAN": 1.83, "PBEsol": 1.48, "LDA": 1.44, "HSE06": 2.51}, "last_filled_and_first_empty_levels'_shifts_from_the_polar_phase_eV": {"HSE06": [-0.08, 0.0]}, "lowest_sites_found": [{"what": "anion vacancy", "bonded_sites": ["Hf", "Zr", "Zr", "Zr"]}]}, "tetragonal (P4₂/nmc)": {"search": "The last vacancy had 64 distinct sites, and r²SCAN+rVV10 refined 6.", "r²SCAN+rVV10": {"a_b_c_A": [5.177, 5.053, 5.053], "volume_per_cation_site_A3": 33.04, "by_element": {"Hf": {"coordination": 6.6, "bond_A": 2.138, "bader_charge_e": 2.74}, "Zr": {"coordination": 6.5, "bond_A": 2.158, "bader_charge_e": 2.56}, "O": {"coordination": 3.3, "bond_A": 2.143, "bader_charge_e": -1.37}}, "rms_shift_from_the_pure_phase_A": 0.04, "share_of_Hf_and_Zr_with_eight_bonds_of_those_that_vacancies_allow": 1}, "r²SCAN": {"a_b_c_A": [5.203, 5.064, 5.064]}, "PBEsol": {"a_b_c_A": [5.166, 5.049, 5.049]}, "LDA": {"a_b_c_A": [5.101, 5.008, 5.008]}, "gap_eV": {"r²SCAN+rVV10": 1.64, "r²SCAN": 1.66, "PBEsol": 1.31, "LDA": 1.23, "HSE06": 2.31}, "last_filled_and_first_empty_levels'_shifts_from_the_polar_phase_eV": {"HSE06": [0.18, 0.05]}, "lowest_sites_found": [{"what": "anion vacancy", "bonded_sites": ["Hf", "Zr", "Zr", "Zr"]}]}, "non-polar orthorhombic (Pbcn)": {"search": "The last vacancy had 64 distinct sites, and r²SCAN+rVV10 refined 6.", "r²SCAN+rVV10": {"a_b_c_A": [5.653, 4.953, 5.179], "volume_per_cation_site_A3": 36.25, "by_element": {"Hf": {"coordination": 5.8, "bond_A": 2.08, "bader_charge_e": 2.74}, "Zr": {"coordination": 5.4, "bond_A": 2.097, "bader_charge_e": 2.55}, "O": {"coordination": 2.9, "bond_A": 2.084, "bader_charge_e": -1.37}}}, "r²SCAN": {"a_b_c_A": [5.709, 4.94, 5.211]}, "PBEsol": {"a_b_c_A": [5.662, 4.948, 5.178]}, "gap_eV": {"r²SCAN+rVV10": 1.73, "r²SCAN": 1.69, "PBEsol": 1.37, "HSE06": 2.41}, "last_filled_and_first_empty_levels'_shifts_from_the_polar_phase_eV": {"HSE06": [0.09, 0.06]}, "lowest_sites_found": [{"what": "anion vacancy", "bonded_sites": ["Zr", "Zr", "Zr"]}]}}, "r²SCAN+rVV10_structure_of_the_polar_phase": {"cell_A": [[10.482, 0.0, 0.0], [0.0, 10.058, 0.0], [0.0, 0.0, 10.089]], "fractional_positions": {"Hf": "0.0165 0.0091 0.9984; 0.0161 0.0104 0.5011; 0.9838 0.2418 0.7502; 0.0171 0.5094 0.4989; 0.9810 0.7444 0.2535; 0.2339 0.0092 0.7493; 0.2672 0.2397 0.9987; 0.2661 0.2427 0.4999; 0.2338 0.5076 0.7500; 0.2667 0.7409 0.4992; 0.5167 0.0078 0.9995; 0.4834 0.2407 0.2496; 0.4843 0.2415 0.7502; 0.5169 0.5081 0.9994; 0.5154 0.5092 0.5004; 0.4844 0.7405 0.2500; 0.4832 0.7411 0.7511; 0.7330 0.0097 0.2505; 0.7334 0.0090 0.7502; 0.7661 0.2399 0.9989; 0.7660 0.2417 0.5010; 0.7335 0.5091 0.7501; 0.7668 0.7420 0.0006; 0.7651 0.7413 0.5011", "Zr": "0.9845 0.2416 0.2493; 0.0166 0.5073 0.0011; 0.9832 0.7420 0.7502; 0.2347 0.0074 0.2499; 0.2369 0.5088 0.2461; 0.2640 0.7394 0.0003; 0.5154 0.0087 0.5002; 0.7344 0.5079 0.2508", "O": "0.1326 0.1441 0.1240; 0.1167 0.1448 0.3756; 0.1327 0.1465 0.6249; 0.1176 0.1447 0.8741; 0.0657 0.4146 0.1839; 0.1824 0.4114 0.4355; 0.0642 0.4128 0.6833; 0.1852 0.4081 0.9293; 0.1180 0.6463 0.3688; 0.1332 0.6453 0.6245; 0.1172 0.6461 0.8817; 0.0672 0.9060 0.1767; 0.1830 0.9109 0.4337; 0.0650 0.9129 0.6825; 0.1846 0.9120 0.9305; 0.3837 0.1027 0.1243; 0.3666 0.1068 0.3749; 0.3822 0.1067 0.6255; 0.3679 0.1040 0.8745; 0.3153 0.3351 0.1800; 0.4335 0.3401 0.4306; 0.3161 0.3400 0.6816; 0.4351 0.3380 0.9318; 0.3841 0.6044 0.1247; 0.3686 0.6058 0.3761; 0.3825 0.6054 0.6254; 0.3674 0.6032 0.8746; 0.3127 0.8338 0.1860; 0.4337 0.8393 0.4310; 0.3159 0.8395 0.6812; 0.4356 0.8375 0.9336; 0.6329 0.1451 0.1251; 0.6173 0.1464 0.3753; 0.6331 0.1458 0.6260; 0.6174 0.1449 0.8751; 0.5646 0.4107 0.1817; 0.6831 0.4112 0.4332; 0.5652 0.4115 0.6821; 0.6847 0.4104 0.9318; 0.6342 0.6445 0.1252; 0.6165 0.6460 0.3762; 0.6322 0.6457 0.6259; 0.6169 0.6450 0.8756; 0.5643 0.9112 0.1825; 0.6845 0.9112 0.4320; 0.5655 0.9111 0.6839; 0.6848 0.9111 0.9323; 0.8825 0.1035 0.1249; 0.8665 0.1054 0.3755; 0.8826 0.1056 0.6253; 0.8672 0.1036 0.8744; 0.8158 0.3397 0.1793; 0.9323 0.3407 0.4323; 0.8152 0.3388 0.6833; 0.9355 0.3343 0.9333; 0.8889 0.6104 0.1258; 0.8668 0.6062 0.3767; 0.8820 0.6043 0.6251; 0.8652 0.6051 0.8755; 0.8136 0.8402 0.1832; 0.9339 0.8400 0.4341; 0.8149 0.8394 0.6817; 0.9331 0.8399 0.9319"}}, "notes_on_the_results": {"doubts": ["In LDA, the Pbcn phase relaxed to a structure nearer to the polar phase. It ended 0.04 Å rms from the pure polar phase, with 0 atoms over 0.7 Å from its sites, and 2% of the way to the monoclinic phase."]}, "run_times": ["one phase's search with PET-MAD, and its r²SCAN+rVV10 relaxations in our DFT code, 5 runs (96 atoms): 64 to 107 s each on 4 vCPUs (AMD EPYC).", "r²SCAN+rVV10 single points in our DFT code with a vacancy on each distinct site, and relaxations with steps from PET-MAD, 3 runs (95 atoms): 2,619 to 3,054 s each on 4 vCPUs (AMD EPYC).", "tighter r²SCAN+rVV10 relaxations of the phases in our DFT code, 5 runs (95 atoms): 48 to 196 s each on 8 vCPUs (AMD EPYC, Intel Xeon).", "r²SCAN+rVV10 single points in our DFT code with a vacancy on each distinct site, and relaxations with steps from PET-MAD, 2 runs (95 atoms): 1,526 to 1,673 s each on 8 vCPUs (AMD EPYC).", "r²SCAN+rVV10 single points in our DFT code, with a search for lower electronic states and Bader charges (95 atoms): 1,801 s on 16 vCPUs (AMD EPYC).", "the phases, bands and saddle relaxed again in r²SCAN, in our DFT code, with steps from PET-MAD (95 atoms): 4,284 s on 8 vCPUs (AMD EPYC).", "tighter r²SCAN relaxations of the phases in our DFT code (95 atoms): 266 s on 8 vCPUs (AMD EPYC).", "r²SCAN single points in our DFT code, with a search for lower electronic states (95 atoms): 592 s on 16 vCPUs (AMD EPYC).", "the phases, bands and saddle relaxed again in PBEsol, in our DFT code, with steps from PET-MAD (95 atoms): 1,477 s on 8 vCPUs (AMD EPYC).", "tighter PBEsol relaxations of the phases in our DFT code (95 atoms): 415 s on 8 vCPUs (Intel Xeon).", "PBEsol single points in our DFT code, with a search for lower electronic states (95 atoms): 124 s on 16 vCPUs (Intel Xeon).", "the phases, bands and saddle relaxed again in LDA, in our DFT code, with steps from PET-MAD (95 atoms): 4,811 s on 8 vCPUs (AMD EPYC).", "tighter LDA relaxations of the phases in our DFT code (95 atoms): 299 s on 8 vCPUs (Intel Xeon).", "LDA single points in our DFT code, with a search for lower electronic states (95 atoms): 121 s on 16 vCPUs (AMD EPYC).", "HSE06 single points in our DFT code, with a search for lower electronic states (95 atoms): 82 s on one H200.", "r²SCAN+rVV10 single points in our DFT code, with a search for lower electronic states (95 atoms): 199 s on 16 vCPUs (Intel Xeon).", "HSE06 single points in our DFT code, with a search for lower electronic states (95 atoms): 80 s on one H100."]}